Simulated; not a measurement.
{"formula": "PdPaF6", "space_group": "P-1", "property": "refractive index and optical absorption", "method": {"name": "r²SCAN+rVV10 by independent particles, moved to HSE06's gap, without excitons, local fields, phonons or spin–orbit coupling", "program": "dft", "known_error": "We have no test on magnets, and in our tests on 54 other crystals with direct gaps over 1.2 eV, it missed the refractive index measured below the gap by 3% on average."}, "notes": ["Spin–orbit coupling, which is left out, may change the gap and this spectrum.", "The onsets share the error of HSE06's gap. In our one test on a magnet of a 4d or 5d metal HSE06's gap was about 2 eV wider than the measured one, and in 44 magnetic insulators of 3d metals it missed by 0.7 eV on average.", "Coordinates of k are in the reciprocal axes of the conventional cell.", "The remaining notes are on the crystal's structure and ground state.", "Few compounds of Pa have been made, so a missing competing phase is likelier than usual.", "Without a U, the gap in r²SCAN+rVV10 of a compound with moments on an open d shell can be several times too narrow.", "With spin–orbit coupling a gap in r²SCAN+rVV10 is usually too narrow, so it needn't be nearer the real one than the gap without.", "r²SCAN+rVV10 can choose the wrong magnetic order, or give one to a crystal that really has none."], "caution": "Some of these results are doubtful; see the notes after them.", "values": {"refractive_index_at_long_wavelengths": 1.88, "electronic_permittivity": 3.52, "refractive_index_at_589_nm": 2.08, "refractive_index_at_589_nm_by_polarisation": {"at 14° from a": 1.87, "at 34° from b": 2.07, "nearly perpendicular to the ab plane": 2.27}, "birefringence_at_long_wavelengths": 0.276, "birefringence_at_589_nm": 0.404, "abbe_number": null, "onset_of_direct_absorption_at_1_per_μm_eV": 2.02, "onset_above_band_gap_eV": 0.08, "onset_of_direct_absorption_at_10_per_μm_eV": 2.55, "direct_absorption_at_589_nm_per_μm": 1.4, "efficiency_of_an_ideal_solar_cell_0.5_μm_thick_by_direct_absorption_percent": 18.9}, "structure": {"cell": {"a": 3.967, "b": 5.216, "c": 6.789, "alpha": 89.11, "beta": 64.6, "gamma": 69.58}, "sites": [["Pd", "1a", 0, 0, 0], ["Pa", "1g", 0, 0.5, 0.5], ["F", "2i", 0.1145, 0.6953, 0.2153], ["F", "2i", 0.615, 0.256, 0.4996], ["F", "2i", 0.356, 0.1671, 0.2268]], "relaxed_in": "r²SCAN+rVV10", "starting_structure": "a calculated one from the Open Quantum Materials Database"}, "ground_state": {"method": "r²SCAN+rVV10", "program": "dft", "energy_above_hull_meV_per_atom": 130, "magnetic_order": "ferromagnetic", "kind_of_order_is_decided_in_this_method": false}, "notes_on_the_results": {"notes": ["Every transition is moved up by 1.35 eV, which makes the least direct gap 2.01 eV, as in HSE06. The band gap in HSE06 is 1.95 eV, and without a phonon or the flip of a spin nothing is absorbed between the two.", "The transition across r²SCAN+rVV10's least direct gap, at the zone-boundary point k = (0.5, 0.5, 0.5), is forbidden or nearly so: its Kane energy 2|p|²/m is under 0.01 eV. No transition at that point up to 3.0 eV higher has a mean Kane energy of 1 eV.", "Some polarisation reaches 1 per μm at 2.01 eV, and at 2.34 eV all of them do, a spread of 0.34 eV. The first polarisation lies at 47° from b and the last at 10° from a, 84° apart. In between, the strongest absorption falls back to 1.6 per μm, at 2.21 eV.", "Up to 9 eV, the mean ε₂, smoothed by 0.1 eV, has peaks of 1.3 at 2.5 eV, 3.2 at 3.4 eV, 1.1 at 4.4 eV and 3.5 at 7.3 eV.", "Light of 589 nm lies above the direct gap, so the index there is the real part of a complex one, which we haven't tested and which can change fast with the wavelength. The mean index rises by 0.1100 from 656 to 486 nm, for an Abbe number of 9.8, which doesn't count, since the crystal absorbs at or near those wavelengths.", "Sunlight (AM1.5G) offers 15.8 mA/cm² above the band gap of 1.95 eV, of which a film 500 nm thick on a mirror, with no reflection at its front, absorbs 12.5 by direct transitions. With only the radiative loss of a perfect absorber with that gap, a film's efficiency would be 18.9%. That is as uncertain as the absorption near the edge.", "The shift exceeds the gap that it corrects, so the strength of the absorption near the edge is uncertain. Where that absorption is strong, the index is uncertain too, even at long wavelengths. In a magnet one shift for all transitions is crude, and those within an ion's own shell, which colour many such crystals, are missing. With Pa, spin–orbit coupling could lower the edge by anything from almost nothing to about 1.2 eV, and no value from this spectrum is corrected for that. If p, d or f levels of Pa form a band edge, spin–orbit coupling mixes them, which can brighten a weak or forbidden transition, though not one that parity forbids, and can shrink the spread between polarisations. r²SCAN+rVV10 misplaces the f levels of Pa, so the transitions from or to them are unreliable.", "The remaining notes are on the crystal's structure and ground state.", "The crystal's relaxation moved far from the starting structure.", "The crystal's strongest bonds, judged by their lengths, formed layers before its relaxation, and now form a three-dimensional network.", "Started from a learned potential's guess instead, DFT relaxes the crystal into another form, with space group P-1 and 13.66 Å³ per atom, which is 7 meV per atom lower, and which the energy above the hull doesn't count.", "The magnetic order is undecided, since the lowest states are too close to rank with confidence."]}, "run_times": {"this_property": ["HSE06 single point with band energies (8 atoms, 72 k-points, bands at 5 k-points, spin-polarised): 1.7 min on 16 vCPUs (Intel Xeon).", "r²SCAN+rVV10 single point with independent-particle optics, 2 runs (8 atoms, 384 k-points, spin-polarised): 30 s (1 k-point for the optics, 29 empty bands) and 19 min (43 empty bands, k·p interpolation between the k-points) on 16 vCPUs (Intel Xeon).", "Together these used 5.5 vCPU-hours."]}}